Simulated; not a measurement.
{"formula": "MgVP2O7", "space_group": "P2_1/c", "property": "magnetic ground state among collinear orders", "method": {"name": "r²SCAN+U (U = 1 eV on V)", "program": "dft", "known_error": "On oxides and halides with a U in our tests, it told rightly whether a magnet has a net moment or is an antiferromagnet in 158 of 184, missed measured ordered moments by 0.3 μB on average, and gave an order to 10 of 11 that really have none. Its competing phases and elements may have used any of our builds. Put on one zero, their energies agreed within 0.13 meV per atom in nine of ten, but about one magnetic run in fifty ended in another state."}, "notes": ["The moments are spins alone, and a site's is that within a sphere whose radius is about 0.4 of its atom's shortest bond.", "In our tests on oxides, the gap in r²SCAN with a U missed measured ones by 0.5 eV on average, and was about as often too wide as too narrow."], "caution": "Some of these results are doubtful; see the notes after them.", "structure": {"cell": {"a": 7.021, "b": 8.442, "c": 9.075, "beta": 113.25}, "sites": [["Mg", "4e", 0.1936, 0.0573, 0.315], ["V", "4e", 0.2667, 0.075, 0.8949], ["P", "4e", 0.0293, 0.72, 0.9657], ["P", "4e", 0.4346, 0.7305, 0.2508], ["O", "4e", 0.0186, 0.0897, 0.6598], ["O", "4e", 0.0462, 0.617, 0.3994], ["O", "4e", 0.1219, 0.2229, 0.4511], ["O", "4e", 0.2491, 0.665, 0.0927], ["O", "4e", 0.3829, 0.2356, 0.3009], ["O", "4e", 0.3733, 0.6127, 0.7954], ["O", "4e", 0.4699, 0.6017, 0.3766]], "relaxed_in": "r²SCAN+U (U = 1 eV on V)", "starting_structure": "a calculated one from the Materials Project"}, "values": {"magnetic_order": "antiferromagnetic", "kind_of_order_is_decided_in_this_method": true, "net_moment_μB_per_formula_unit": 0.0, "site_moments_μB": {"V": [2.28, -2.28]}, "list_of_orders": [{"order": "the ground state's order (spins opposed in all of the V–V pairs at 3.34 Å, all at 4.99 Å and all at 5.41 Å)", "energy_meV_per_magnetic_atom": -4.2}, {"order": "spins opposed in all of the V–V pairs at 3.34 Å, all at 4.99 Å and half at 5.41 Å", "energy_meV_per_magnetic_atom": -4.1}, {"order": "spins opposed in all of the V–V pairs at 3.34 Å, all at 4.99 Å and none at 5.41 Å", "energy_meV_per_magnetic_atom": -4.0}, {"order": "spins opposed in all of the V–V pairs at 3.34 Å, none at 4.99 Å and half at 5.41 Å", "energy_meV_per_magnetic_atom": -4.0}, {"order": "parallel spins", "energy_meV_per_magnetic_atom": 0}]}, "ground_state": {"method": "r²SCAN+U", "program": "dft", "energy_above_hull_meV_per_atom": 9}, "notes_on_the_results": {"notes": ["By their coarse meshes of k-points, the list's energies can be several meV off.", "Spins are opposed in all of the V–V pairs at 3.32 Å. The spins form alternating (110) layers, 1.8 to 3.3 Å apart.", "This is the lowest state found from 14 collinear starts. The list's distances and energies, per V, are from rougher runs with fewer k-points, on the structure relaxed from parallel spins. With the two compared states relaxed and with the full k-points, this state lies 4.8 meV per V below parallel spins. The list leaves out further states, from −4.0 up."]}}